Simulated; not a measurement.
{"formula": "Tl2TeO3", "space_group": "P2_1/c", "property": "point defect", "of": {"defect": "interstitial O"}, "method": {"name": "r²SCAN+rVV10 supercell at one k-point, searched from several starting structures in PBEsol, corrected for its size, and set against HSE06's band edges", "program": "VASP 6.6.1, with our DFT code for the band edges and the permittivity, and pydefect 0.10.1 for the correction", "known_error": "This sort of defect wasn't checked systematically, but donors' levels deeper than 0.1 eV were 0.4 eV from measured ones on average, and anion vacancies' 0.6 eV, and localised holes were up to 0.8 eV too deep; formation energies were 0.5 eV off for Schottky and Frenkel pairs, nearly all in halides, and a like calculation of neutral oxygen vacancies was 0.8 eV off."}, "notes": ["Charges from +2 to −2 were calculated, in a supercell of 48 atoms whose images lie 9.6 Å apart. There, at one mean-value k-point, away from Γ, VASP relaxed 17 defect structures with PBEsol, and then, with r²SCAN+rVV10, the best at each charge that the defect held. A relaxation stops, often at its first step in the second functional, once it is predicted to gain under 4 meV more in the first or 8 meV in the second, and that gain is counted. One that runs out of steps may have up to 50 meV left. The size correction (after Kumagai and Oba) uses a static permittivity of 17 to 20 by axis.", "Only its likeliest places were calculated, so a lower one may have been missed. Only the nearest neighbours are listed, so longer bonds may be left out. In such a compound of Tl, HSE06's gap may be too wide as well as too narrow, and the levels' depths err with it. The edges' error also passes into the formation energies of charged states, and of those with a shallow or localised carrier.", "The remaining notes are on the crystal's structure and ground state.", "The gap in r²SCAN+rVV10 is typically 20 to 30% too narrow, by our tests."], "caution": "Some of these results are doubtful; see the notes after them.", "values": {"host_band_gap_eV": 3.1, "stable_charges": [2, 0, -1, -2], "further_charges_may_be_stable": true, "transition_levels": [{"charges": "+2/0", "above_valence_band_eV": 0.78, "below_conduction_band_eV": 2.32}, {"charges": "0/-1", "above_valence_band_eV": null, "below_conduction_band_eV": null}, {"charges": "-1/-2", "above_valence_band_eV": 1.72, "below_conduction_band_eV": 1.38, "kind": "hole localised at the defect"}], "formation_energy_with_fermi_level_at_valence_band_top_eV": {"+2": 0.07, "0": 1.62, "-1": 2.66, "-2": 4.38}, "formation_energy_with_fermi_level_in_mid_gap_eV": 1.12, "growth_for_these_energies": {"favours_the_defect": "most", "chemical_potentials_from_elements_at_0_K_eV": {"O": -1.23}, "in_equilibrium_with": ["solid Tl₂TeO₄ from our own calculations"]}, "opposite_growth": {"chemical_potentials_from_elements_at_0_K_eV": {"O": -1.7}, "in_equilibrium_with": ["solid Tl₂Te from the Materials Project"], "adds_to_formation_energy_eV": 0.48}, "unpaired_electrons": {"+2": 0, "0": 0, "-1": 1, "-2": 0}}, "structure": {"cell": {"a": 8.877, "b": 4.824, "c": 11.693, "beta": 109.48}, "sites": [["Tl", "4e", 0.0044, 0.2348, 0.3854], ["Tl", "4e", 0.3079, 0.2305, 0.1884], ["Te", "4e", 0.3339, 0.7494, 0.4291], ["O", "4e", 0.1142, 0.7006, 0.3424], ["O", "4e", 0.3312, 0.1384, 0.4265], ["O", "4e", 0.4078, 0.6956, 0.2976]], "relaxed_in": "r²SCAN+rVV10", "starting_structure": "a calculated one from the Materials Cloud three-dimensional crystals database, as copied in the data set Massive Atomic Diversity"}, "ground_state": {"method": "r²SCAN+rVV10", "program": "our DFT code", "energy_above_hull_meV_per_atom": 0, "magnetic_order": "none"}, "notes_on_the_results": {"notes": ["Aligned by the mean electrostatic potential, HSE06's valence-band top lies 0.28 eV below r²SCAN+rVV10's, and its conduction-band bottom 0.22 eV above r²SCAN+rVV10's, whose gap is 2.60 eV with the supercell's settings. These values leave out spin–orbit coupling, which narrows the ground state's gap by 0.10 eV. Unless it is said below, a deep level stays put while those edges move, so its depth changes by that edge's shift.", "The level (+2/0) is where those two charges cross, but the charge +1 may be stable between them, since its electron might trap itself in so polar a crystal, and no distortion that would trap it was calculated. The charge of 0 may not be stable at all, since the state at a charge of +1 may lie lower. The level (0/−1) isn't settled, since if the localised hole comes out too deep, it comes out too near the valence band. The crossing (0/−2) doesn't depend on that, and lies 1.38 eV above the valence-band top. At the level (−1/−2) the hole is localised on a pair of O that were 4.15 Å apart. Its energy is taken from the orbital that it empties, in the distorted cell with that orbital filled, since r²SCAN would spread it out, and moves with the valence-band top from r²SCAN to HSE06. In our tests holes that spread this far over their neighbours came out 0.2 to 0.3 eV too deep in a cell of the usual size.", "At a charge of −2, it has 1 Te at 1.97 Å. At a charge of 0, it has 1 Tl at 2.07 Å and 1 Te at 2.24 Å. At a charge of +2, it has 2 Tl at 2.12 to 2.15 Å. At a charge of −1 the defect has the localised hole. It is shared by two O, which close from 4.15 to 3.92 Å and hold 25% of its orbital each. Another bond of 2.19 Å, between one O and one Te, shortens by 0.18 Å.", "From its element at 0 K, whatever else that would form, it costs 1.23 eV less.", "The following capture's numbers are only for information, and aren't settled, since the carrier is loosely trapped, and in GaN such a one's emission came out 0.8 eV too low. At a charge of −1 the defect can capture an electron from the conduction-band bottom, which frees 1.38 eV. The atoms then move, by 4.8 amu^½ Å in mass-weighted distance, and give 0.82 eV to phonons, so the emission peaks at 0.56 eV. Of that relaxation, 0.25 eV is the correction for the cell's size, mostly for the ions' polarisation beyond it. The motion and its forces are only those within the cell. By the forces that set off that motion, the phonons' mean energy is 51 meV, and so the Huang–Rhys factor is 16. That makes the band 0.48 eV wide at half its height in the cold, and 0.55 eV at 300 K. The two states' parabolas cross 0.10 eV up, which is the classical barrier to capture without light. Any error in HSE06's gap passes into these energies.", "At a charge of +2 at least one starting structure didn't settle, or rearranged the whole cell, and is left out.", "These further numbers aren't settled. A state at a charge of +1 isn't counted, since this method can't put a further, loosely held hole on the same footing as the trapped first one. If it is counted, then by r²SCAN+rVV10's own states, at +2, +1, 0, −1 and −2, without the trapped one, the metastable (+2/+1) lies 0.86 eV above the valence-band top.", "By this method a hole also traps itself in the perfect crystal, by 0.35 eV, so no more than the rest of its depth binds it to the defect.", "These numbers aren't settled, and are only for information. Counted from the valence-band top, the runs put the level (0/−1) at 1.04 eV.", "O₂ is taken as no richer than at 1000 K and 1 bar, and all else is at 0 K. With the Fermi level less than 0.91 eV below the conduction-band bottom its energy is below zero, so it would form until it had pushed the Fermi level back."]}, "run_times": {"this_property": ["Our DFT code, r²SCAN single point (24 atoms, 18 k-points): 15 s on 4 vCPUs (AMD EPYC).", "Our DFT code, r²SCAN single point (24 atoms, 96 k-points): 14 s on 16 vCPUs (AMD EPYC).", "Our DFT code, r²SCAN single point with band energies, 4 runs (24 atoms, 18 k-points): from 8 s (bands at 15 k-points) to 21 s (bands at 74 k-points) on 16 vCPUs (AMD EPYC), summing to 54 s.", "Our DFT code, HSE06 single point with band energies (24 atoms, 18 k-points, bands at 2 k-points): 3.0 min on 16 vCPUs (AMD EPYC).", "Our DFT code, r²SCAN single point with band energies (24 atoms, 50 k-points, bands at 4 k-points): 27 s on 4 vCPUs (Intel Xeon Platinum 8175M).", "Our DFT code, r²SCAN DFPT Γ-point phonons, permittivity and Born charges with their ground state (24 atoms, 36 k-points, further k-points of its own for the field's response): 2.1 min on 16 vCPUs (Intel Xeon 6975P-C).", "pydefect, finite-size charge corrections, 21 runs: 2 to 3 s each on 4 vCPUs (AMD EPYC), summing to 56 s.", "Its runs, timed or not, include those on the perfect crystal, and any on an element, but not those behind its hull of competing phases."]}}